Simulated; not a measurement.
{"molecule": "SeOF3", "what": "The cross section and rate for the ionisation of trifluorooxoselenium by electrons, with its polarisability, in the gas", "formula": "F3OSe", "about": "Each species is calculated as one molecule in vacuum, in its lowest form found. Molecules are chosen to fill series, and some have never been made.", "series": ["The ions of MOF3, in the gas", "The ions of SeOFₙ, in the gas"], "method": {"structure": "The lowest form found of the neutral, a doublet, from starts that the learned potential OrbMol-v2 proposed. It was relaxed in ωB97X-D3(BJ), in PySCF.", "cross_section": "The binary-encounter-Bethe (BEB) model of Kim and Rudd (Phys. Rev. A 50, 3954), a formula with no fitted constant, on the binding and kinetic energies of Hartree–Fock orbitals from PySCF 2.15.1. Those are in def2-TZVP. The level with the largest share (93%) of the orbital that ωB97X-D3(BJ)'s ion lacks is moved to ωB97M-V's vertical ionisation energy, as is any that lies above that, and the others keep Hartree–Fock's energies, which are often too deep. The rates depend strongly on those levels, so they're rougher than the peak. It's the total over all the ions that a collision gives, but leaves out excitation followed by autoionisation. Orbitals of like energies are listed together. Atoms beyond Ne have that basis uncontracted, and SBKJC core potentials, after Huo and Kim (Chem. Phys. Lett. 319, 576). Ionisation from those cores is left out.", "on_G₀W₀'s_levels": "The same sum, on ωB97X-D3(BJ)'s orbitals in that basis, with their binding energies from PySCF's G₀W₀ (density-fitted, by analytic continuation), and with no level moved. Each estimates a band of the photoelectron spectrum, without spin–orbit coupling, though beyond about 20 eV a real band often breaks up into satellites. Levels that DFT puts deeper than 40 eV only keep DFT's energies, and are marked so. A level's make-up is Löwdin's, in the free atoms' orbitals. Each spin has levels of its own, which only roughly stand for the ion's multiplets.", "dipole_and_polarisability": "ωB97M-V without its VV10 term, in PySCF, with all electrons in x2c-TZVPPall and diffuse functions. The polarisability is the electronic part alone, from the dipole in small static fields."}, "checks_against_measurements": ["On 13 measured peak cross sections of main-group molecules (etchants, CO2 and halides of Si, Ga, Ge and Sn), BEB on Hartree–Fock's levels is off by a mean of 1.54 Å² (20.6%), and it misses the limits that were set beforehand (20% in values, 50% in their differences, and 85% of those with the right sign). Its mean signed error is -9.8%, and its largest is 3.71 Å². Its differences between related molecules are 38% off, and 10 of the 11 that are clearly not zero have the right sign. On those 13, BEB on G₀W₀'s levels is off by 22.7%, and misses the limits too. On 7 more (alcohols, oxides of nitrogen and C2H2), which are too few to judge, the two are off by 12.5% and 20.6%, or 16.1% and 19.5% with a rough value for SiMe4.", "The rates, and the cross sections away from the peak, aren't checked.", "On 240 measured photoelectron bands up to 20 eV, of 50 small closed-shell molecules with no metal (matched in order), G₀W₀ is off by a mean of 0.24 eV (1.6%) and at most 1.0 eV, which passes the limit of 3% that was set beforehand. On 58 measured first bands of closed shells, many with heavy atoms, G₀W₀ is off by a mean of 0.15 eV (1.3%) and at most 0.5 eV, which passes the limit of 3% that was set beforehand. Radicals' aren't checked.", "On 16 measured polarisabilities (of hydrides, halides, three metallocenes and OsO4), ωB97M-V is off by a mean of 0.31 Å³ (3.6%), which passes the limit of 6% that was set beforehand, as do its trends. It had no case like this one, so this counts as unchecked."], "vertical_ionisation_energy_eV": {"ωB97M-V": 12.27, "PBE0-D3(BJ)": 12.24, "r²SCAN-D4": 12.05, "B2GP-PLYP-D3(BJ)": 12.08, "CCSD(T)": 11.92}, "Hartree–Fock_orbitals_[binding_eV,kinetic_eV,electrons]": [[14.0, 64.9, 1, "moved to the ionisation energy"], [14.6, 59.5, 1], [15.0, 64.7, 1], [15.3, 63.8, 1], [15.9, 62.2, 1], [16.8, 66.7, 1], [17.9, 77.4, 1], [18.5, 76.5, 1], [18.5, 89.0, 3], [19.1, 84.7, 2], [19.7, 81.5, 3], [20.6, 78.5, 2], [20.7, 64.7, 1], [20.9, 72.8, 1], [21.5, 68.2, 1], [22.0, 68.3, 1], [23.0, 73.1, 1], [26.3, 57.4, 1], [27.9, 54.3, 1], [38.2, 67.9, 2], [43.5, 102.0, 2], [44.9, 106.5, 2], [46.0, 93.6, 2], [561.3, 794.7, 2], [717.4, 1013.5, 6]], "BEB_cross_section_Å²": {"15 eV": 0.0795, "20 eV": 0.638, "30 eV": 2.62, "50 eV": 5.0, "70 eV": 6.07, "100 eV": 6.59, "200 eV": 6.1, "500 eV": 4.04, "1000 eV": 2.57}, "its_peak": {"eV": 115, "Å²": 6.63}, "BEB_rate_coefficient_for_Maxwellian_electrons_m³_per_s": {"kT = 2 eV": {"value": 1.7e-17, "with_the_methods'_highest_and_lowest_ionisation_energies": [1.7e-17, 1.9e-17]}, "kT = 3 eV": {"value": 2.5e-16, "with_the_methods'_highest_and_lowest_ionisation_energies": [2.5e-16, 2.7e-16]}, "kT = 5 eV": {"value": 2.9e-15, "with_the_methods'_highest_and_lowest_ionisation_energies": [2.9e-15, 3e-15]}, "kT = 10 eV": {"value": 2.5e-14, "with_the_methods'_highest_and_lowest_ionisation_energies": [2.5e-14, 2.5e-14]}}, "on_G₀W₀'s_levels": {"G₀W₀_levels_[binding_eV,kinetic_eV,electrons,make-up]": [[12.3, 73.4, 1, "39% F 2p, 25% O 2p"], [13.5, 67.1, 3, "78% O 2p"], [14.2, 67.6, 1, "68% O 2p, 23% F 2p"], [15.6, 78.1, 1, "60% F 2p, 33% O 2p"], [15.8, 90.5, 3, "98% F 2p"], [16.0, 83.4, 2, "90% F 2p"], [16.4, 83.0, 3, "92% F 2p"], [16.7, 82.7, 1, "81% F 2p"], [17.3, 79.9, 2, "97% F 2p"], [18.1, 67.9, 2, "57% F 2p"], [19.1, 64.4, 2, "65% F 2p, 21% Se 4p"], [19.6, 67.2, 2, "68% F 2p"], [23.6, 60.6, 1, "32% F 2p, 30% Se 4s"], [24.3, 58.3, 1, "33% Se 4s, 29% F 2p"], [32.7, 69.7, 2, "60% O 2s"], [37.1, 103.2, 2, "90% F 2s"], [37.9, 105.3, 2, "90% F 2s"], [39.4, 87.8, 2, "76% F 2s"], [524.8, 793.9, 2, "100% O 1s", "DFT's"], [675.2, 1012.9, 6, "100% F 1s", "DFT's"]], "BEB_cross_section_Å²": {"15 eV": 0.17, "20 eV": 1.25, "30 eV": 3.72, "50 eV": 6.43, "70 eV": 7.55, "100 eV": 8.03, "200 eV": 7.26, "500 eV": 4.74, "1000 eV": 3.0}, "its_peak": {"eV": 108, "Å²": 8.05}, "BEB_rate_coefficient_for_Maxwellian_electrons_m³_per_s": {"kT = 2 eV": 3.1e-17, "kT = 3 eV": 4.5e-16, "kT = 5 eV": 4.7e-15, "kT = 10 eV": 3.5e-14}, "agreement": "Its first level, at 12.27 eV, is within 1% of ωB97M-V's vertical ionisation energy. Its peak is 21% above that on Hartree–Fock's levels, and its rate at kT = 3 eV is 76% above theirs."}, "in_ωB97M-V": {"dipole_moment_D": 1.44, "mean_polarisability_Å³": 5.71}, "atoms_in_ωB97X-D3(BJ)_Å": "Se 0.000 0.000 0.000; O 0.714 -1.341 -0.419; F 1.259 1.029 0.738; F -0.681 -0.237 1.539; F -1.636 -0.060 -0.713", "run_times": ["ωB97X-D3(BJ) relaxations of a neutral species, with its vibrations, and its single points in four functionals and with spin–orbit coupling, and its ions at that structure, its Hartree–Fock orbitals and its dipole in small fields, in PySCF (5 atoms): 750 s on 4 vCPUs (AMD EPYC).", "ωB97X-D3(BJ) single points of a neutral and its cation, with the neutral's Hartree–Fock orbitals and G0W0 levels, in PySCF (5 atoms): 63 s on 4 vCPUs (AMD EPYC)."]}